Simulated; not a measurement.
{"material": "Si₀.₉₀₆₂₅Sn₀.₀₉₃₇₅/Si₀.₇₁₈₇₅Ge₀.₂₈₁₂₅ on Si(001)", "family": "junctions of silicon, germanium and tin", "design": {"substrate": "Si", "face": "001", "first": "Si0.90625Sn0.09375", "second": "Si0.71875Ge0.28125"}, "junction": "Si₀.₉₀₆₂₅Sn₀.₀₉₃₇₅/Si₀.₇₁₈₇₅Ge₀.₂₈₁₂₅ on Si(001)", "substrate": "Si", "face": "001", "method": "VASP 6.6.1, with our DFT code for larger cells. Each layer is strained to the substrate's lattice and relaxed in r²SCAN+rVV10. Its band edges are HSE06's, plus the shift that spin–orbit coupling gives the valence edge in r²SCAN. A superlattice of the two, relaxed in r²SCAN, lines them up. An alloy's conduction edge is the centre of its lowest unfolded valley. An alloy's valence edge comes from the centre of its cell's three top levels, split again by the standard three-band formula, with its parents' calculated splitting under this strain and the cell's own strength of spin–orbit coupling. For both layers, our DFT code then relaxed the small cell and several random ones of 256 atoms in r²SCAN+rVV10, under the same strain, and calculated their levels in HSE06. The random cells' mean edges take the place of the small cell's. They are lined up with that cell by the mean potential at their atoms. The two programs' energies are matched at the small cell's highest filled and lowest empty levels, and our DFT code's unfolded weights are scaled to match VASP's in the small cell. The superlattice, the spin–orbit shift and the structures that are shown are the small cell's. In each random cell, the top levels that the strain leaves within 0.1 eV of the highest are averaged and split again, and a valley's centre leaves out levels over 1 eV above its median.", "check_against_measurements": {"summary": "Against 19 measured junctions on (001), the barrier for holes missed by 0.10 eV on average, which passed narrowly. Most were measured by only one laboratory each, 17 have pure silicon as one side, and only three differ in tin, by up to 10%. The four barriers for electrons all join silicon to alloys with at most 35% germanium, so those in germanium-rich or tin alloys are unchecked, as are junctions of germanium with its tin alloys, the (110) face and the gaps.", "properties": {"barrier for holes": {"bar": "met", "least_change_taken_as_resolved": "0.2 eV"}, "barrier for electrons": {"bar": "missed, with only four measured junctions against the six needed, though those were 0.05 eV off on average", "least_change_taken_as_resolved": "0.2 eV"}}}, "limits": "The atoms are at rest and the interfaces abrupt. Each layer is taken as coherent and uniform, whether or not it could be grown so. This method's gaps are mostly too small, by up to about 0.3 eV in cubic III–V compounds, 0.5 in cubic II–VI ones and 0.9 in ZnO, so it can close a narrow gap that is really open. The random cells' standard errors are only from the scatter between them, and their edges aren't known to have converged with their size. A widely spread valley's centre is only a rough stand-in for a band edge, since real states lie below it. It depends a little on how the two programs' energies are matched, and on how far up its levels are counted. Alloys of very unlike anions can have partly localised states above their valence edge. The check against measurements was made without the larger cells, so it doesn't test that step.", "definition": "A barrier is the step in energy that a carrier meets in passing from the first layer into the second, as the mean of the superlattice's two interfaces. For electrons it is the second layer's conduction edge less the first's, and for holes the first layer's valence edge less the second's.", "barriers_eV": {"HSE06": {"electrons": 0.129, "holes": 0.017}, "HSE06 with spin–orbit coupling": {"electrons": 0.129, "holes": 0.035}}, "alignment_as_calculated": "of type I, with both carriers in the first layer, though its smaller barrier is near enough to zero for the method's error to change the type", "first_layer": {"material": "Si0.90625Sn0.09375", "cell": "one special quasirandom structure of 32 atoms, and 4 random cells of 256 for its edges", "unstrained_a_by_Vegards_law_A": 5.535, "mean_strain_in_plane_percent": -1.86, "strain_along_growth_axis_percent": 1.33, "mean_tensile_stress_in_plane_GPa": -3.2, "mean_bond_lengths_A": {"Si–Si": 2.35, "Si–Sn": 2.509, "Sn–Sn": 2.676}, "band_gap_eV": {"HSE06": 0.809, "HSE06 with spin–orbit coupling": 0.749}, "standard_errors_of_the_random_cells_mean_eV": {"valence_edge": 0.012, "conduction_edge": 0.001, "gap": 0.012}, "HSE06_valleys_above_conduction_edge_eV": {"Δ": [0.0, 0.0, 0.29], "X": [0.13, 0.13, 0.4], "L": [1.02, 1.02, 1.02, 1.02], "Γ": [2.01]}, "splitting_of_top_two_valence_bands_from_its_parents_under_this_strain_eV": 0.089, "small_cells_own_highest_level_above_the_valence_edge_eV": 0.15, "structure_before_relaxing": {"cell_A": [[7.682, 0.0, 0.0], [0.0, 7.682, 0.0], [0.0, 0.0, 11.267]], "symbols": ["Si", "Si", "Si", "Si", "Si", "Si", "Si", "Si", "Si", "Si", "Si", "Si", "Si", "Si", "Si", "Si", "Si", "Si", "Si", "Si", "Si", "Si", "Sn", "Si", "Si", "Si", "Si", "Si", "Si", "Sn", "Si", "Sn"], "positions_A": [[0.0, 0.0, 0.704], [1.92, 0.0, 2.113], [1.92, 1.92, 3.521], [0.0, 1.92, 4.929], [0.0, 0.0, 6.338], [1.92, 0.0, 7.746], [1.92, 1.92, 9.155], [0.0, 1.92, 10.563], [0.0, 3.841, 0.704], [1.92, 3.841, 2.113], [1.92, 5.762, 3.521], [0.0, 5.762, 4.929], [0.0, 3.841, 6.338], [1.92, 3.841, 7.746], [1.92, 5.762, 9.155], [0.0, 5.762, 10.563], [3.841, 0.0, 0.704], [5.762, 0.0, 2.113], [5.762, 1.92, 3.521], [3.841, 1.92, 4.929], [3.841, 0.0, 6.338], [5.762, 0.0, 7.746], [5.762, 1.92, 9.155], [3.841, 1.92, 10.563], [3.841, 3.841, 0.704], [5.762, 3.841, 2.113], [5.762, 5.762, 3.521], [3.841, 5.762, 4.929], [3.841, 3.841, 6.338], [5.762, 3.841, 7.746], [5.762, 5.762, 9.155], [3.841, 5.762, 10.563]]}, "structure_after_relaxing": {"cell_A": [[7.682, 0.0, 0.0], [0.0, 7.682, 0.0], [0.0, 0.0, 11.217]], "symbols": ["Si", "Si", "Si", "Si", "Si", "Si", "Si", "Si", "Si", "Si", "Si", "Si", "Si", "Si", "Si", "Si", "Si", "Si", "Si", "Si", "Si", "Si", "Sn", "Si", "Si", "Si", "Si", "Si", "Si", "Sn", "Si", "Sn"], "positions_A": [[0.041, -0.013, 0.749], [1.9, -0.006, 2.157], [1.902, 1.899, 3.499], [0.021, 1.895, 4.871], [0.025, 0.003, 6.257], [1.903, 0.017, 7.688], [1.913, 1.918, 9.124], [0.132, 1.914, 10.645], [0.021, 3.867, 0.728], [1.899, 3.847, 2.162], [1.917, 5.78, 3.488], [0.034, 5.777, 4.86], [0.136, 3.828, 6.154], [1.898, 3.816, 7.678], [1.813, 5.757, 9.001], [0.036, 5.786, 10.529], [3.807, 0.085, 0.857], [5.784, 0.016, 2.134], [5.78, 1.919, 3.529], [3.82, 1.895, 4.874], [3.82, -0.02, 6.283], [5.783, -0.07, 7.583], [5.747, 1.817, 9.237], [3.691, 1.91, 10.662], [3.82, 3.76, 0.836], [5.782, 3.823, 2.133], [5.762, 5.76, 3.507], [3.803, 5.776, 4.858], [3.7, 3.847, 6.181], [5.775, 3.918, 7.581], [5.892, 5.884, 9.099], [3.829, 5.778, 10.526]]}}, "second_layer": {"material": "Si0.71875Ge0.28125", "cell": "one special quasirandom structure of 32 atoms, and 4 random cells of 256 for its edges", "unstrained_a_by_Vegards_law_A": 5.493, "mean_strain_in_plane_percent": -1.11, "strain_along_growth_axis_percent": 0.62, "mean_tensile_stress_in_plane_GPa": -1.8, "mean_bond_lengths_A": {"Ge–Ge": 2.413, "Si–Ge": 2.383, "Si–Si": 2.345}, "band_gap_eV": {"HSE06": 0.955, "HSE06 with spin–orbit coupling": 0.912}, "standard_errors_of_the_random_cells_mean_eV": {"valence_edge": 0.002, "conduction_edge": 0.001, "gap": 0.002}, "HSE06_valleys_above_conduction_edge_eV": {"Δ": [0.0, 0.0, 0.17], "X": [0.14, 0.14, 0.31], "L": [0.84, 0.84, 0.84, 0.84], "Γ": [2.09]}, "splitting_of_top_two_valence_bands_from_its_parents_under_this_strain_eV": 0.059, "small_cells_own_highest_level_above_the_valence_edge_eV": 0.002, "structure_before_relaxing": {"cell_A": [[7.682, 0.0, 0.0], [0.0, 7.682, 0.0], [0.0, 0.0, 11.102]], "symbols": ["Si", "Si", "Si", "Si", "Ge", "Si", "Si", "Ge", "Si", "Si", "Si", "Si", "Si", "Ge", "Si", "Si", "Ge", "Si", "Si", "Si", "Ge", "Ge", "Ge", "Si", "Si", "Si", "Ge", "Si", "Si", "Si", "Ge", "Si"], "positions_A": [[0.0, 0.0, 0.694], [1.92, 0.0, 2.082], [1.92, 1.92, 3.469], [0.0, 1.92, 4.857], [0.0, 0.0, 6.245], [1.92, 0.0, 7.633], [1.92, 1.92, 9.02], [0.0, 1.92, 10.408], [0.0, 3.841, 0.694], [1.92, 3.841, 2.082], [1.92, 5.762, 3.469], [0.0, 5.762, 4.857], [0.0, 3.841, 6.245], [1.92, 3.841, 7.633], [1.92, 5.762, 9.02], [0.0, 5.762, 10.408], [3.841, 0.0, 0.694], [5.762, 0.0, 2.082], [5.762, 1.92, 3.469], [3.841, 1.92, 4.857], [3.841, 0.0, 6.245], [5.762, 0.0, 7.633], [5.762, 1.92, 9.02], [3.841, 1.92, 10.408], [3.841, 3.841, 0.694], [5.762, 3.841, 2.082], [5.762, 5.762, 3.469], [3.841, 5.762, 4.857], [3.841, 3.841, 6.245], [5.762, 3.841, 7.633], [5.762, 5.762, 9.02], [3.841, 5.762, 10.408]]}, "structure_after_relaxing": {"cell_A": [[7.682, 0.0, 0.0], [0.0, 7.682, 0.0], [0.0, 0.0, 11.054]], "symbols": ["Si", "Si", "Si", "Si", "Ge", "Si", "Si", "Ge", "Si", "Si", "Si", "Si", "Si", "Ge", "Si", "Si", "Ge", "Si", "Si", "Si", "Ge", "Ge", "Ge", "Si", "Si", "Si", "Ge", "Si", "Si", "Si", "Ge", "Si"], "positions_A": [[0.007, -0.021, 0.724], [1.901, -0.003, 2.109], [1.917, 1.935, 3.444], [0.004, 1.948, 4.805], [0.039, 0.004, 6.192], [1.925, -0.0, 7.642], [1.941, 1.909, 8.986], [0.03, 1.923, 10.395], [0.013, 3.861, 0.721], [1.923, 3.844, 2.078], [1.92, 5.747, 3.449], [0.027, 5.734, 4.826], [-0.011, 3.838, 6.192], [1.921, 3.841, 7.594], [1.917, 5.773, 9.008], [0.024, 5.757, 10.4], [3.834, 0.003, 0.701], [5.781, 0.02, 2.078], [5.765, 1.928, 3.442], [3.837, 1.945, 4.799], [3.803, -0.0, 6.186], [5.758, -0.005, 7.594], [5.74, 1.959, 8.985], [3.813, 1.948, 10.373], [3.826, 3.839, 0.7], [5.758, 3.822, 2.047], [5.761, 5.755, 3.449], [3.814, 5.737, 4.82], [3.853, 3.841, 6.186], [5.762, 3.846, 7.546], [5.765, 5.723, 9.008], [3.817, 5.735, 10.378]]}}, "superlattice_before_relaxing": {"cell_A": [[7.682, 0.0, 0.0], [0.0, 7.682, 0.0], [0.0, 0.0, 33.406]], "symbols": ["Si", "Si", "Si", "Si", "Si", "Si", "Si", "Si", "Si", "Si", "Si", "Si", "Si", "Si", "Si", "Si", "Si", "Si", "Si", "Si", "Si", "Si", "Sn", "Si", "Si", "Si", "Si", "Si", "Si", "Sn", "Si", "Sn", "Si", "Si", "Si", "Si", "Si", "Si", "Si", "Si", "Si", "Si", "Si", "Si", "Si", "Si", "Si", "Si", "Si", "Si", "Si", "Si", "Ge", "Si", "Si", "Ge", "Si", "Si", "Si", "Si", "Si", "Ge", "Si", "Si", "Ge", "Si", "Si", "Si", "Ge", "Ge", "Ge", "Si", "Si", "Si", "Ge", "Si", "Si", "Si", "Ge", "Si", "Si", "Si", "Si", "Si", "Si", "Si", "Si", "Si", "Ge", "Si", "Si", "Si", "Si", "Si", "Ge", "Si"], "positions_A": [[0.041, 7.669, 0.749], [1.9, 7.676, 2.157], [1.902, 1.899, 3.499], [0.021, 1.895, 4.871], [0.025, 0.003, 6.257], [1.903, 0.017, 7.688], [1.913, 1.918, 9.124], [0.132, 1.914, 10.645], [0.021, 3.867, 0.728], [1.899, 3.847, 2.162], [1.917, 5.78, 3.488], [0.034, 5.777, 4.86], [0.136, 3.828, 6.154], [1.898, 3.816, 7.678], [1.813, 5.757, 9.001], [0.036, 5.786, 10.529], [3.807, 0.085, 0.857], [5.784, 0.016, 2.134], [5.78, 1.919, 3.529], [3.82, 1.895, 4.874], [3.82, 7.662, 6.283], [5.783, 7.612, 7.583], [5.747, 1.817, 9.237], [3.691, 1.91, 10.662], [3.82, 3.76, 0.836], [5.782, 3.823, 2.133], [5.762, 5.76, 3.507], [3.803, 5.776, 4.858], [3.7, 3.847, 6.181], [5.775, 3.918, 7.581], [5.892, 5.884, 9.099], [3.829, 5.778, 10.526], [0.041, 7.669, 11.966], [1.9, 7.676, 13.374], [1.902, 1.899, 14.716], [0.021, 1.895, 16.088], [0.021, 3.867, 11.946], [1.899, 3.847, 13.379], [1.917, 5.78, 14.705], [0.034, 5.777, 16.077], [3.807, 0.085, 12.074], [5.784, 0.016, 13.351], [5.78, 1.919, 14.746], [3.82, 1.895, 16.091], [3.82, 3.76, 12.054], [5.782, 3.823, 13.351], [5.762, 5.76, 14.724], [3.803, 5.776, 16.075], [0.007, 7.661, 17.549], [1.901, 7.679, 18.934], [1.917, 1.935, 20.269], [0.004, 1.948, 21.631], [0.039, 0.004, 23.018], [1.925, 7.682, 24.468], [1.941, 1.909, 25.812], [0.03, 1.923, 27.221], [0.013, 3.861, 17.547], [1.923, 3.844, 18.903], [1.92, 5.747, 20.275], [0.027, 5.734, 21.651], [7.671, 3.838, 23.017], [1.921, 3.841, 24.42], [1.917, 5.773, 25.834], [0.024, 5.757, 27.226], [3.834, 0.003, 17.527], [5.781, 0.02, 18.904], [5.765, 1.928, 20.268], [3.837, 1.945, 21.625], [3.803, 7.682, 23.012], [5.758, 7.677, 24.419], [5.74, 1.959, 25.81], [3.813, 1.948, 27.199], [3.826, 3.839, 17.526], [5.758, 3.822, 18.873], [5.761, 5.755, 20.275], [3.814, 5.737, 21.646], [3.853, 3.841, 23.012], [5.762, 3.846, 24.372], [5.765, 5.723, 25.834], [3.817, 5.735, 27.204], [0.007, 7.661, 28.603], [1.901, 7.679, 29.988], [1.917, 1.935, 31.323], [0.004, 1.948, 32.684], [0.013, 3.861, 28.601], [1.923, 3.844, 29.957], [1.92, 5.747, 31.329], [0.027, 5.734, 32.705], [3.834, 0.003, 28.581], [5.781, 0.02, 29.957], [5.765, 1.928, 31.321], [3.837, 1.945, 32.679], [3.826, 3.839, 28.58], [5.758, 3.822, 29.926], [5.761, 5.755, 31.328], [3.814, 5.737, 32.699]]}, "superlattice_after_relaxing": {"cell_A": [[7.682, 0.0, 0.0], [0.0, 7.682, 0.0], [0.0, 0.0, 33.406]], "symbols": ["Si", "Si", "Si", "Si", "Si", "Si", "Si", "Si", "Si", "Si", "Si", "Si", "Si", "Si", "Si", "Si", "Si", "Si", "Si", "Si", "Si", "Si", "Sn", "Si", "Si", "Si", "Si", "Si", "Si", "Sn", "Si", "Sn", "Si", "Si", "Si", "Si", "Si", "Si", "Si", "Si", "Si", "Si", "Si", "Si", "Si", "Si", "Si", "Si", "Si", "Si", "Si", "Si", "Ge", "Si", "Si", "Ge", "Si", "Si", "Si", "Si", "Si", "Ge", "Si", "Si", "Ge", "Si", "Si", "Si", "Ge", "Ge", "Ge", "Si", "Si", "Si", "Ge", "Si", "Si", "Si", "Ge", "Si", "Si", "Si", "Si", "Si", "Si", "Si", "Si", "Si", "Ge", "Si", "Si", "Si", "Si", "Si", "Ge", "Si"], "positions_A": [[-0.018, 7.687, 0.717], [1.926, 7.692, 2.036], [1.936, 1.882, 3.441], [0.027, 1.889, 4.803], [0.031, 0.008, 6.221], [1.901, 0.02, 7.671], [1.913, 1.917, 9.115], [0.14, 1.909, 10.646], [-0.003, 3.829, 0.748], [1.928, 3.824, 2.099], [1.923, 5.791, 3.402], [0.054, 5.779, 4.819], [0.144, 3.82, 6.11], [1.893, 3.813, 7.66], [1.811, 5.758, 8.985], [0.041, 5.794, 10.522], [3.86, 0.004, 0.709], [5.757, -0.007, 2.117], [5.749, 1.915, 3.491], [3.816, 1.889, 4.864], [3.816, 7.657, 6.268], [5.788, 7.613, 7.562], [5.745, 1.814, 9.235], [3.681, 1.906, 10.67], [3.846, 3.831, 0.73], [5.755, 3.839, 2.122], [5.759, 5.758, 3.506], [3.786, 5.779, 4.826], [3.694, 3.85, 6.16], [5.782, 3.917, 7.559], [5.895, 5.888, 9.088], [3.825, 5.785, 10.524], [0.058, 7.667, 11.984], [1.893, 7.671, 13.452], [1.883, 1.941, 14.761], [-0.004, 1.926, 16.152], [0.026, 3.873, 11.933], [1.887, 3.861, 13.389], [1.91, 5.749, 14.791], [-0.023, 5.761, 16.131], [3.785, 0.084, 12.1], [5.786, 0.023, 13.344], [5.798, 1.926, 14.739], [3.843, 1.951, 16.072], [3.814, 3.764, 12.058], [5.792, 3.824, 13.336], [5.768, 5.762, 14.703], [3.86, 5.737, 16.099], [-0.004, 7.683, 17.508], [1.9, 7.682, 18.893], [1.918, 1.94, 20.236], [0.01, 1.95, 21.619], [0.044, 0.004, 23.016], [1.924, 7.681, 24.481], [1.942, 1.909, 25.832], [0.033, 1.925, 27.254], [-0.013, 3.845, 17.503], [1.924, 3.844, 18.845], [1.92, 5.744, 20.238], [0.032, 5.734, 21.636], [7.673, 3.839, 23.014], [1.921, 3.842, 24.43], [1.917, 5.772, 25.855], [0.028, 5.754, 27.258], [3.842, 0.011, 17.482], [5.779, 0.029, 18.882], [5.762, 1.927, 20.263], [3.83, 1.946, 21.617], [3.797, 7.681, 23.011], [5.758, 7.677, 24.428], [5.74, 1.962, 25.831], [3.811, 1.949, 27.23], [3.852, 3.835, 17.479], [5.756, 3.817, 18.864], [5.761, 5.76, 20.258], [3.808, 5.737, 21.63], [3.85, 3.843, 23.01], [5.762, 3.847, 24.377], [5.766, 5.719, 25.855], [3.814, 5.731, 27.235], [0.009, 7.658, 28.641], [1.9, 7.676, 30.038], [1.916, 1.919, 31.398], [-0.014, 1.927, 32.757], [0.022, 3.861, 28.648], [1.923, 3.843, 30.033], [1.92, 5.757, 31.408], [0.014, 5.749, 32.787], [3.834, 0.001, 28.619], [5.783, 0.016, 30.002], [5.767, 1.93, 31.363], [3.855, 1.922, 32.745], [3.818, 3.838, 28.626], [5.758, 3.821, 29.966], [5.762, 5.748, 31.38], [3.828, 5.754, 32.779]]}, "run_times": ["r²SCAN+rVV10 relaxation of the 32-atom cell in our DFT code, 2 runs (32 atoms): 9 to 14 s each on 16 vCPUs (AMD EPYC).", "HSE06 levels of the 32-atom cell in our DFT code, 2 runs (32 atoms): 17 to 25 s each on 16 vCPUs (AMD EPYC).", "r²SCAN+rVV10 relaxation of a random cell of 256 atoms in our DFT code, 8 runs (256 atoms): 67 to 146 s each on 32 vCPUs (AMD EPYC, Intel Xeon).", "HSE06 levels of a random cell of 256 atoms in our DFT code, 8 runs (256 atoms): 17 to 23 s each on one H200."]}